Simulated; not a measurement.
{"formula": "YCmV2O8", "space_group": "I-4m2", "property": "electric field gradients and quadrupole couplings", "method": {"name": "r²SCAN", "program": "dft", "known_error": "In our tests on 74 crystals, none a known magnet or with a U, 83 quadrupole couplings lay typically 10% from the measured ones, but small ones can be far off, and in four salts with nearly degenerate d orbitals Fe's Mössbauer splittings were mostly 1.6 to 3 times too large."}, "notes": ["The gradients are for atoms at rest. Vzz is the tensor's principal value of largest size. A coupling is the size of eQVzz/h, for the isotope's tabulated quadrupole moment Q (Stone, IAEA, INDC(NDS)-0833, 2021). A site's number counts its element's sites in the structure's order.", "Spin–orbit coupling is left out, which can move the gradients at and beside Cm. In our tests it moved some heavy elements' by next to nothing, and Bi's in Bi₂Se₃ by over half.", "The gradients are those of the magnetic state, whose order, uneven filling of the orbitals or slight distortion can give a site a gradient or an asymmetry that the structure's symmetry forbids. Where it makes a site's atoms differ, the largest is given. An NQR line leaves out the hyperfine field of that order, which would split it.", "The remaining notes are on the crystal's structure and ground state.", "Nearly all the compounds of Cm from which the hull is built are copies of like elements' compounds, so a missing competing phase is likelier than usual.", "The gap in r²SCAN is typically 20 to 30% too narrow, by our tests.", "With spin–orbit coupling a gap in r²SCAN is usually too narrow, so it needn't be nearer the real one than the gap without.", "r²SCAN can choose the wrong magnetic order, or give one to a crystal that really has none."], "caution": "The crystal's structure or ground state is in some doubt; see the notes after the results.", "values": {"sites": {"Y": {"Vzz_1e21_V_per_m2": 2.48, "asymmetry": 0.0}, "Cm": {"Vzz_1e21_V_per_m2": null}, "V1": {"Vzz_1e21_V_per_m2": -4.98, "asymmetry": 0.0, "Vzz_axis": "along c", "isotope": "51V", "quadrupole_coupling_size_MHz": 6.26, "highest_NQR_line_MHz": 1.34}, "V2": {"Vzz_1e21_V_per_m2": -2.91, "asymmetry": 0.0, "Vzz_axis": "along c", "isotope": "51V", "quadrupole_coupling_size_MHz": 3.66, "highest_NQR_line_MHz": 0.785}, "O1": {"Vzz_1e21_V_per_m2": 2.01, "asymmetry": 0.69, "isotope": "17O", "quadrupole_coupling_size_MHz": 1.25, "highest_NQR_line_MHz": 0.347}, "O2": {"Vzz_1e21_V_per_m2": 1.98, "asymmetry": 0.8, "isotope": "17O", "quadrupole_coupling_size_MHz": 1.23, "highest_NQR_line_MHz": 0.336}}}, "structure": {"cell": {"a": 7.218, "c": 6.345}, "sites": [["Y", "2a", 0, 0, 0], ["Cm", "2c", 0, 0.5, 0.25], ["V", "2b", 0, 0, 0.5], ["V", "2d", 0, 0.5, 0.75], ["O", "8i", 0.18, 0, 0.6745], ["O", "8i", 0.315, 0, 0.0815]], "relaxed_in": "r²SCAN", "starting_structure": "a guess, made by putting other elements into another crystal's structure, with its cell estimated from like compounds, by learned potentials and a fit to DFT's volumes"}, "ground_state": {"method": "r²SCAN", "program": "dft", "energy_above_hull_meV_per_atom": 5, "magnetic_order": "ferromagnetic", "kind_of_order_is_decided_in_this_method": false}, "notes_on_the_results": {"notes": ["In 10²¹ V/m², Vzz comes out as +17.1 (asymmetry 0.00) at Cm. That isn't given as a value, since the f shell may be partly filled, and this calculation can't be relied on for which of its orbitals are filled.", "By Löwdin's projections, V1's d orbitals hold 3.27 electrons, and dxy + dx²−y² − (dxz + dyz)/2 − dz² is −0.02, with z along the axis of Vzz; V2's d orbitals hold 3.27 electrons, and dxy + dx²−y² − (dxz + dyz)/2 − dz² is 0.00, with z along the axis of Vzz. These counts move charge from anions to cations, so they compare only between sites with like neighbours, and to about 0.03 electron. A positive imbalance makes Vzz more positive, but uneven p orbitals, which aren't counted, often outweigh it.", "The remaining notes are on the crystal's structure and ground state.", "The magnetic order is undecided, since the lowest states are too close to rank with confidence.", "The gap depends on the order: in r²SCAN and on the same k-points, another state, with opposed spins and no net moment, has a gap that is 0.10 eV wider."]}, "run_times": {"this_property": ["r²SCAN single point with electric field gradients (12 atoms, 256 k-points, spin-polarised): 1.8 min on 4 vCPUs (Intel Xeon).", "r²SCAN single point (12 atoms, 256 k-points, spin-polarised): 1.7 min on 4 vCPUs (Intel Xeon).", "Together these used 14 vCPU-minutes."]}}